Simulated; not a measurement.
{"formula": "C13H13BrN2O5", "space_group": "P2_1", "property": "effective masses", "method": {"name": "r²SCAN+rVV10 without spin–orbit coupling or phonons, as the bare bands' conductivity masses, averaged over each edge's carriers at 300 K", "program": "The DFT code and BoltzTraP2 26.3.1"}, "notes": ["A carrier's mass is the harmonic mean over directions.", "The distance to the next band is the least at one k-point, among the states within 0.1 eV of the edge.", "A density-of-states mass gives the effective density of states at 300 K, and can lie under the conductivity mass where a band isn't parabolic.", "Values are capped at 50 mₑ. A heavier mass is only rough, and the interpolation's noise can make it far too light.", "Coordinates of k are in the reciprocal axes of the conventional cell.", "The remaining notes are on the crystal's structure and ground state.", "In a crystal of molecules, the gap in r²SCAN+rVV10 was typically 35 to 45% narrower than by G₀W₀ in our tests."], "caution": "The crystal's structure or ground state is in some doubt; see the notes after the results.", "structure": {"cell": {"a": 5.346, "b": 17.015, "c": 7.327, "beta": 93.42}, "sites": [["C", "2a", 0.0029, 0, 0.2373], ["C", "2a", 0.0124, 0.447, 0.4375], ["C", "2a", 0.0543, 0.6604, 0.1236], ["C", "2a", 0.0364, 0.0959, 0.9752], ["C", "2a", 0.0261, 0.4239, 0.873], ["C", "2a", 0.082, 0.5719, 0.8697], ["C", "2a", 0.1156, 0.4968, 0.5811], ["C", "2a", 0.2604, 0.7028, 0.0727], ["C", "2a", 0.2868, 0.6152, 0.8188], ["C", "2a", 0.3131, 0.8572, 0.6491], ["C", "2a", 0.3161, 0.544, 0.5454], ["C", "2a", 0.378, 0.6794, 0.9182], ["C", "2a", 0.5086, 0.8111, 0.5549], ["H", "2a", 0.0472, 0.8737, 0.2052], ["H", "2a", 0.066, 0.9268, -0.0018], ["H", "2a", 0.1815, 0.8195, 0.7167], ["H", "2a", 0.1955, 0.0627, 0.9317], ["H", "2a", 0.2066, 0.0042, 0.2631], ["H", "2a", 0.3307, 0.753, 0.1504], ["H", "2a", 0.357, 0.5131, 0.2864], ["H", "2a", 0.3966, 0.8977, 0.7509], ["H", "2a", 0.4239, 0.7624, 0.4765], ["H", "2a", 0.3519, 0.2879, 0.3445], ["H", "2a", 0.3942, 0.3492, 0.5375], ["H", "2a", 0.4438, 0.0894, 0.6294], ["H", "2a", 0.5409, 0.7106, 0.8759], ["O", "2a", 0.0834, 0.4426, 0.2804], ["O", "2a", 0.1785, 0.9026, 0.5087], ["O", "2a", 0.4163, 0.5965, 0.6674], ["O", "2a", 0.3283, 0.3344, 0.9769], ["O", "2a", 0.4529, 0.4533, 0.9338], ["N", "2a", 0.2902, 0.4025, 0.9309], ["N", "2a", 0.4389, 0.5443, 0.3919], ["Br", "2a", 0.0998, 0.1922, 0.6607]], "relaxed_in": "r²SCAN+rVV10", "starting_structure": "a measured one from the Crystallography Open Database"}, "values": {"electron_mass_mₑ": "over 50", "electron_masses_by_direction_mₑ": {"along a": "over 50", "along b": "over 50", "normal to the ab plane": "over 50"}, "electron_density_of_states_mass_mₑ": 24, "effective_density_of_conduction_states_at_300_K_per_cm3": 3e+21, "conduction_bottom_at": "Γ", "distance_to_the_next_conduction_band_eV": 0.0, "hole_mass_mₑ": 12, "hole_masses_by_direction_mₑ": {"at 2° from c": 4.9, "at 2° from the normal to the bc plane": 24, "along b": "over 50"}, "hole_density_of_states_mass_mₑ": 11, "effective_density_of_valence_states_at_300_K_per_cm3": 9.3e+20, "valence_top_at": "zone-boundary point k = (0.5, 0, 0)", "distance_to_the_next_valence_band_eV": 0.0}, "ground_state": {"method": "r²SCAN+rVV10", "program": "dft", "energy_above_hull_meV_per_atom": 341, "magnetic_order": "none"}, "notes_on_the_results": {"notes": ["Electrons, whose edge lies at Γ: 79 mₑ along a, 220 along b and 760 normal to the ab plane, with a harmonic mean of 160. Their density-of-states mass, with all bands and valleys, is 24.4 mₑ. At the edge's own wavevector, the next band lies 0.01 eV higher. Among the states within 0.1 eV of the edge, that vertical distance falls to zero.", "Holes, whose edge lies at the zone-boundary point k = (0.5, 0, 0): 4.94 mₑ at 2° from c, 23.5 at 2° from the normal to the bc plane and 150 along b, with a harmonic mean of 11.9. Their density-of-states mass, with all bands and valleys, is 11.1 mₑ. At the edge's own wavevector, the next band lies 0.01 eV lower. Among the states within 0.1 eV of the edge, that vertical distance falls to zero.", "The remaining notes are on the crystal's structure and ground state.", "The crystal's relaxation moved far from the starting structure.", "Its volume ends 7% smaller than in the measured structure from which it began. The calculation leaves out thermal and zero-point expansion."], "on_the_method": {"known_error": "We have no test on crystals of molecules or on bands as narrow as its electrons' and holes', whose masses depend strongly on the functional, and whose real carriers often hop as small polarons."}}, "run_times": {"this_property": ["r²SCAN+rVV10 single point with band energies, 4 runs (68 atoms, 16 k-points): from 17 s (bands at 32 k-points) to 2.1 min (bands at 320 k-points) on 16 vCPUs (AMD EPYC), summing to 4.5 min.", "BoltzTraP2, band interpolation and Boltzmann transport (68 atoms, 4 bands, 177 irreducible k-points): 2 s on 4 vCPUs (AMD EPYC).", "Together these used 72 vCPU-minutes."]}}